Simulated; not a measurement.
{"formula": "Mg4Pd2PtAg", "space_group": "R-3m", "property": "electric field gradients and quadrupole couplings", "method": {"name": "r²SCAN", "program": "our DFT code", "known_error": "These runs use's own PAW data, which differ from the ground state's."}, "notes": ["The gradients are for atoms at rest. Vzz is the tensor's principal value of largest size. A coupling is the size of eQVzz/h, for the isotope's tabulated quadrupole moment Q (Stone, IAEA, INDC(NDS)-0833, 2021). A site's number counts its element's sites in the structure's order.", "Spin–orbit coupling is left out, which can move the gradients at and beside Pt. In our tests it moved some heavy elements' by next to nothing, and Bi's in Bi₂Se₃ by over half.", "We haven't compared a gradient at Pt with measurement, so the known error doesn't cover it."], "caution": "Some of these results are doubtful; see the notes after them.", "values": {"sites": {"Mg1": {"Vzz_1e21_V_per_m2": -0.53, "asymmetry": 0.0, "isotope": "25Mg", "quadrupole_coupling_size_MHz": 2.55, "highest_NQR_line_MHz": 0.766}, "Mg2": {"Vzz_1e21_V_per_m2": 0.55, "asymmetry": 0.0, "isotope": "25Mg", "quadrupole_coupling_size_MHz": 2.63, "highest_NQR_line_MHz": 0.79}, "Pd": {"Vzz_1e21_V_per_m2": -0.09, "asymmetry": 0.0, "isotope": "105Pd", "quadrupole_coupling_size_MHz": 1.4, "highest_NQR_line_MHz": 0.421}, "Pt": {"Vzz_1e21_V_per_m2": -1.27, "asymmetry": 0.0, "Vzz_axis": "along c (towards a neighbouring Mg)"}, "Ag": {"Vzz_1e21_V_per_m2": 0.62, "asymmetry": 0.0}}}, "structure": {"cell": {"a": 4.503, "c": 22.111}, "sites": [["Mg", "6c", 0, 0, 0.1218], ["Mg", "6c", 0, 0, 0.3719], ["Pd", "6c", 0, 0, 0.2484], ["Pt", "3a", 0, 0, 0], ["Ag", "3b", 0, 0, 0.5]], "relaxed_in": "r²SCAN", "starting_structure": "a calculated one from the Alexandria database"}, "ground_state": {"method": "r²SCAN", "program": "our DFT code", "energy_above_hull_meV_per_atom": 13, "magnetic_order": "none"}, "notes_on_the_results": {"notes": ["At Pt, a coarser mesh of k-points changes the gradient by 18%.", "By Löwdin's projections in our DFT code, Pt's d orbitals hold 9.48 electrons, and dxy + dx²−y² − (dxz + dyz)/2 − dz² is 0.00, with z along the axis of Vzz. These counts move charge from anions to cations, so they compare only between sites with like neighbours, and to about 0.03 electron. A positive imbalance makes Vzz more positive, but uneven p orbitals, which aren't counted, often outweigh it.", "The gradient at Pd and Pt is what is left of large parts that cancel. In our repeats of gradients over 0.3 × 10²¹ V/m² that passed our other checks, our DFT code's and VASP's sizes differed by over a quarter at 3 of 36 sites of Pd.", "At Mg1, Mg2, Pd and Ag, a coarser mesh of k-points may change the gradient by up to a quarter, or by 0.04 × 10²¹ V/m² where it is small."]}, "run_times": {"this_property": ["Our DFT code, r²SCAN single point with electric field gradients (8 atoms, 2,916 k-points): 2.4 min on 4 vCPUs (Intel Xeon).", "Our DFT code, r²SCAN single point with electric field gradients on a coarser k-mesh as a check (8 atoms, 1,372 k-points): 18 s on 4 vCPUs (Intel Xeon).", "Our DFT code, r²SCAN single point (8 atoms, 864 k-points): 13 s on 4 vCPUs (AMD EPYC).", "Together these used 12 vCPU-minutes."]}}